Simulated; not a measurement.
{"formula": "Rb2Ag3PaBr12", "space_group": "R-3m", "property": "orbital make-up of the electronic states", "method": {"name": "r²SCAN+rVV10, with Löwdin's projections of the states", "program": "our DFT code", "known_error": "In our tests on 61 crystals, our DFT code and VASP agreed within 0.05 eV on a centre and 1 point on a share nine times in ten, but another choice of orbitals often changes a share by 10 to 60% of itself, and typically moves a centre by 0.1 eV, or by 0.3 for an early metal's d and 0.7 for a metal's p."}, "notes": ["Our DFT code projects the states on free atoms' orbitals, made orthogonal by Löwdin's method, and our own script averages over energy, so counts and shares are approximate.", "A shell's centre is the mean energy of the middle 80% of its filled states, over all its element's atoms, and its marks are the means around their 10% and 90% points. Its count includes its share of the bonds, so a formally empty shell has one too.", "Energies are from the Fermi level, and states are counted down to −12 eV, or −17 for Rb 4p, Pa 6d and Br 4p. A shell may have gaps between its marks, so its centre is a mean and needn't be a level. Weight in a distant band can pull a mark far out, and the centre too.", "In reality the 5f states of Pa are much changed by spin–orbit coupling and by correlation, which are left out, so their figures are only a rough guide.", "Densities of states are of both spins, and are converged to about 5%, except beside narrow peaks and in dips. Those at the Fermi level are averaged over about 0.1 eV, so beside a steep edge they take in its tail.", "The empty d shell of Rb isn't projected on, though those of Ca, Sr and Ba are. So the other atoms' figures take in part of that weight, and can read up to about a fifth higher than they would beside one of those three.", "The rest of the states lies in shells that aren't named, such as most elements' outer s, or in no orbital, as between the atoms. Most metals' empty p shells aren't projected on, so their neighbours' counts and shares take in part of that weight.", "The d shell of Pa is wide enough to take in part of the neighbours' states, so its weight in the filled states and at the Fermi level can be too high.", "These states are calculated without spin–orbit coupling, which would split Br 4p and Rb 4p.", "The remaining notes are on the crystal's structure and ground state.", "Few compounds of Pa have been made, so a missing competing phase is likelier than usual."], "caution": "The crystal's structure or ground state is in some doubt; see the notes after the results.", "structure": {"cell": {"a": 9.48, "c": 27.955}, "sites": [["Rb", "6c", 0, 0, 0.4261], ["Ag", "9d", 0.5, 0, 0.5], ["Pa", "3a", 0, 0, 0], ["Br", "18h", 0.136, 0.864, 0.945], ["Br", "18h", 0.1362, 0.8638, 0.1893]], "relaxed_in": "r²SCAN+rVV10", "starting_structure": "a calculated one from the Alexandria database"}, "values": {"filled_shells": {"Rb 4p": {"electrons_per_atom": 6.0, "centre_eV": -11.06, "lower_mark_eV": -11.2, "upper_mark_eV": -11.0}, "Ag 4d": {"electrons_per_atom": 9.7, "centre_eV": -3.36, "lower_mark_eV": -4.6, "upper_mark_eV": -1.5}, "Pa 6d": {"electrons_per_atom": 2.6, "centre_eV": null, "lower_mark_eV": null, "upper_mark_eV": -2.7}, "Pa 5f": {"electrons_per_atom": 1.6, "centre_eV": -2.13, "lower_mark_eV": -2.8, "upper_mark_eV": -1.4}, "Br 4p": {"electrons_per_atom": 5.4, "centre_eV": -2.41, "lower_mark_eV": -4.2, "upper_mark_eV": -1.1}}, "states_at_the_fermi_level_per_eV_per_atom": 0.058, "mean_states_per_eV_per_atom_in_ranges_from_the_fermi_level": {"−1.5 to 0 eV": 0.63, "−0.3 to 0 eV": 0.37, "0 to 0.3 eV": 0.12, "0 to 1.5 eV": 0.37}, "shares_at_the_fermi_level_percent": {"Br 4p": 66, "Ag 4d": 29, "Pa 5f": 1, "the rest": 4}, "states_at_the_fermi_level_per_eV_per_atom_of_its_element": {"Ag 4d": 0.1, "Pa 6d": 0.002, "Pa 5f": 0.011, "Br 4p": 0.058}}, "ground_state": {"method": "r²SCAN+rVV10", "program": "our DFT code", "energy_above_hull_meV_per_atom": 94, "magnetic_order": "none"}, "notes_on_the_results": {"notes": ["Part of Pa 6d lies far down, among the s bands, which pull its lower mark down to −14.9 eV, and can pull its centre too, which comes out at −5.02 eV, so neither is given as a value.", "Within 1.5 eV of the Fermi level the density of states, per eV and atom and averaged over about 0.1 eV, is highest (1.79) at +1.35 eV. It stays above half of that from +1.27 to +1.43 eV. Unaveraged, it is under 0.002, as in a gap or a very light band, from about −0.92 to −0.53 eV.", "The remaining notes are on the crystal's structure and ground state.", "The crystal's strongest bonds, judged by their lengths, formed layers before its relaxation, and now form a three-dimensional network.", "The ground state's bands, in r²SCAN+rVV10, touch or overlap only slightly, and that functional can close a real gap."]}, "run_times": {"this_property": ["Our DFT code, r²SCAN+rVV10 single point with density of states (18 atoms, 4×4×4 k-mesh, 9×9×9 k-mesh for the density of states): 69 s on 16 vCPUs (Intel Xeon)."]}}